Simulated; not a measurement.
{"series": "Capture at the (-2/-3) level of v_N in wurtzite AlN, alone and with a neighbouring defect", "what_changes": "the neighbour", "about": "These values are gathered from the members' own records, and the series may have further members that aren't given here. A pair of members is compared in the methods that have both. The methods disagree on it if two put it in opposite orders, each by more than any stated margin, and it's otherwise too close to tell if one is within that margin. Signs are counted likewise. A percentage is null where the mean size is within the margin. Agreement between methods doesn't show that they're right.", "quantities": [{"quantity": "the level above the valence band, in eV", "methods_and_checks": ["DFT, in supercells of 120 to 224 sites, with the screened hybrid HSE06, r²SCAN with 1/ε∞ of exact exchange (DD-r²SCAN), the middle-range hybrid HISS and plain r²SCAN. Each has its own band edges and its own curves, along the line between the two charges' minima. A small v is a vacancy. HSE06's levels passed their lab check, missing 55 measured ones, mostly in Si, Ge and GaN, by 0.13 eV on average (10% of the gap), while HISS's and r²SCAN's failed it. HSE06's differences within a host missed by 0.14 eV, nearly their own mean size, its only three in oxides were about 0.4 eV too shallow, and no gate oxide or silicon nitride was checked."], "members": [{"member": "Si_Al–v_N", "note": "-2 is never the stable charge. Its own record has further notes.", "HSE06": 5.13, "DD-r²SCAN": 5.48, "HISS": 5.52, "r²SCAN": 4.5}, {"member": "Ge_Al–v_N", "HSE06": 4.78, "DD-r²SCAN": 5.17, "HISS": 5.21, "r²SCAN": 4.15}], "agreement": {"margin": 0.03, "all methods": {"on_each_member's_sign": {"agree": 2, "disagree": 0}, "on_each_pair's_order": {"agree": 1, "disagree": 0}}, "DD-r²SCAN against HSE06": {"on_each_member's_sign": {"agree": 2, "disagree": 0}, "on_each_pair's_order": {"agree": 1, "disagree": 0}, "mean_difference": 0.37, "mean_absolute_difference_as_percent_of_the_mean_size": 7.5, "mean_absolute_difference_in_changes_between_members_as_percent_of_their_mean_size": 11.4}, "HISS against HSE06": {"on_each_member's_sign": {"agree": 2, "disagree": 0}, "on_each_pair's_order": {"agree": 1, "disagree": 0}, "mean_difference": 0.41, "mean_absolute_difference_as_percent_of_the_mean_size": 8.3, "mean_absolute_difference_in_changes_between_members_as_percent_of_their_mean_size": 11.4}, "r²SCAN against HSE06": {"on_each_member's_sign": {"agree": 2, "disagree": 0}, "on_each_pair's_order": {"agree": 1, "disagree": 0}, "mean_difference": -0.63, "mean_absolute_difference_as_percent_of_the_mean_size": 12.7, "mean_absolute_difference_in_changes_between_members_as_percent_of_their_mean_size": 0.0}}}, {"quantity": "the mean of the two charges' relaxation energies, in eV", "methods_and_checks": ["DFT, in supercells of 120 to 224 sites, with the screened hybrid HSE06, r²SCAN with 1/ε∞ of exact exchange (DD-r²SCAN), the middle-range hybrid HISS and plain r²SCAN. Each has its own band edges and its own curves, along the line between the two charges' minima. A small v is a vacancy. These missed their lab check: 20 in HSE06, mostly in GaN, were too large by 0.17 eV on average (53% of their mean), as an offset and not a factor, though changes within a host were good to 28%."], "members": [{"member": "Si_Al–v_N", "note": "-2 is never the stable charge. Its own record has further notes.", "HSE06": 1.09, "DD-r²SCAN": 1.17, "HISS": 1.23, "r²SCAN": 1.04}, {"member": "Ge_Al–v_N", "HSE06": 0.88, "DD-r²SCAN": 0.94, "HISS": 1.01, "r²SCAN": 0.81}], "agreement": {"margin": 0.03, "all methods": {"on_each_member's_sign": {"agree": 2, "disagree": 0}, "on_each_pair's_order": {"agree": 1, "disagree": 0}}, "DD-r²SCAN against HSE06": {"on_each_member's_sign": {"agree": 2, "disagree": 0}, "on_each_pair's_order": {"agree": 1, "disagree": 0}, "mean_difference": 0.07, "mean_absolute_difference_as_percent_of_the_mean_size": 7.1, "mean_absolute_difference_in_changes_between_members_as_percent_of_their_mean_size": 9.5}, "HISS against HSE06": {"on_each_member's_sign": {"agree": 2, "disagree": 0}, "on_each_pair's_order": {"agree": 1, "disagree": 0}, "mean_difference": 0.135, "mean_absolute_difference_as_percent_of_the_mean_size": 13.7, "mean_absolute_difference_in_changes_between_members_as_percent_of_their_mean_size": 4.8}, "r²SCAN against HSE06": {"on_each_member's_sign": {"agree": 2, "disagree": 0}, "on_each_pair's_order": {"agree": 1, "disagree": 0}, "mean_difference": -0.06, "mean_absolute_difference_as_percent_of_the_mean_size": 6.1, "mean_absolute_difference_in_changes_between_members_as_percent_of_their_mean_size": 9.5}}}, {"quantity": "the classical barrier to capturing an electron, in eV, where the level is in the gap and the curves give one under 2.5", "methods_and_checks": ["DFT, in supercells of 120 to 224 sites, with the screened hybrid HSE06, r²SCAN with 1/ε∞ of exact exchange (DD-r²SCAN), the middle-range hybrid HISS and plain r²SCAN. Each has its own band edges and its own curves, along the line between the two charges' minima. A small v is a vacancy. These missed their lab check: half of 16 in HSE06 were 0.12 to 2.3 eV where the measured activation energy is under 0.09, so a high one doesn't show that the real capture is slow."], "members": [{"member": "Si_Al–v_N", "note": "-2 is never the stable charge. Its own record has further notes.", "DD-r²SCAN": 0.0, "HISS": 0.02}, {"member": "Ge_Al–v_N", "HSE06": 0.01, "DD-r²SCAN": 0.04, "HISS": 0.01, "r²SCAN": 0.0}]}]}